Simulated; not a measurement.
{"material": "Pm-3m BaMoO₃(110) on Pm-3n Mo₃Ge(110)", "family": "joints between two conductors", "design": {"substrate": "Mo3Ge", "film": "BaMoO3", "fit": 1}, "method": "One abrupt interface between two stoichiometric slabs in vacuum, at 0 K, with the film strained to the substrate. Indices are on the axes of each space group's standard setting. Each crystal was relaxed beforehand in r²SCAN+rVV10 in VASP. The learned potential PET-MAD ranked its faces and endings, and with D3 chose the arrangement, and but for magnetic metals and some other magnets set the film's thinning and inner displacements and each slab's far face, which DFT holds as they are. r²SCAN+rVV10 in our DFT code (PAW, 480 eV, dipole correction) relaxed up to 6 Å on each side of the interface, and the same atoms of each slab alone, for up to three pairs of endings. The values are those of the pair with the highest work of separation less the cost of its two cuts, which is the potential's less what the bare slabs gain in DFT.", "check_against_measurements": {"summary": "The works were compared with published values for 30 pairs. The 6 pairs of solid elements, whose values rest on estimated surface energies, were 0.27 J/m² off (root mean square), but the 24 of a metal on a carbide, nitride or boride, mostly measured as liquid drops and then raised by 28% (the median by which the solid metals' calculated surface energies exceed their liquids' measured surface tensions), were 1.3 J/m² too high on average, and their differences hardly beat predicting none (1.15 against 1.26 J/m²). The work functions of 41 faces, nearly all of elements, were 0.31 eV off, and 0.11 eV too low on average. Works between other compounds, and the distance, are unchecked. About a fifth of the library was added after this comparison: most of its magnets, ordered alloys and semimetals, every crystal of over 24 atoms, and those with Pr, Nd or a noble gas.", "properties": {"work of separation": {"bar": "missed, with an error in a change of 1.18 J/m², against a bar of 0.45 and 1.44 for predicting no change", "least_change_taken_as_resolved": "1.45 J/m²"}, "contact potential": {"bar": "missed, with an error in a change of 0.41 eV, against a bar of 0.30 and 0.82 for predicting no change", "least_change_taken_as_resolved": "0.45 eV"}}}, "warnings": ["Nothing tests how far the two crystals would react in time, or whether this interface could be grown. Other faces, endings or oxygen contents can give very different values."], "substrate": {"formula": "Mo3Ge", "space_group": "Pm-3n", "lattice_lengths_A": [4.932, 4.932, 4.932], "face": "(110)", "cells_in_the_ending": 1, "outer_planes_before_relaxing": "Mo₂, Mo₂ at 0.9 Å, Mo₂ at 1.7 Å, Ge₂ at 2.6 Å", "on_the_relaxed_bare_face": "each element's outermost atom lies at a depth of 0.0 Å for Mo and 2.6 Å for Ge", "bare_work_function_eV": 3.97}, "film": {"formula": "BaMoO3", "space_group": "Pm-3m", "lattice_lengths_A": [4.03, 4.03, 4.03], "face": "(110)", "cells_in_the_ending": 1, "outer_planes_before_relaxing": "O, BaMoO at 1.4 Å, O₂ at 2.8 Å (the cut goes through a plane of O₂, and leaves it partly filled, with O)", "on_the_relaxed_bare_face": "each element's outermost atom lies at a depth of 0.0 Å for O, 1.1 Å for Ba and 1.3 Å for Mo", "note": "The lattice lengths are the unstrained crystal's, and the bare levels the strained film's.", "bare_work_function_eV": 3.45}, "fit": "3 cells of BaMoO₃(110) on 2 of Mo₃Ge(110), with [1-11] along [1-10], in 68.8 Å² and 139 atoms; the film is strained by −0.1% and −0.1% in the plane and +0.2% along its normal", "values": {"work_of_separation_J_per_m2": 2.47, "shortest_distance_across_A": 2.04, "contact_potential_eV": -0.52}, "standard_errors": {}, "definitions": {"work_of_separation_J_per_m2": "The energy to part the interface into two relaxed slabs, with the film still strained.", "shortest_distance_across_A": "The shortest distance between an atom of the substrate and one of the film.", "contact_potential_eV": "The film's work function less the substrate's, on the bare faces that join."}, "search": ["the learned potential PET-MAD, with D3's dispersion, relaxed 32 placings of 3 pairs of endings, and has a work of separation of 2.51 J/m² for this one", "Mo₃Ge ends, before relaxing and in one cell of its face, in Mo₂, Mo₂ at 0.9 Å, Mo₂ at 1.7 Å, Ge₂ at 2.6 Å", "BaMoO₃ ends, before relaxing and in one cell of its face, in O, BaMoO at 1.4 Å, O₂ at 2.8 Å (the cut goes through a plane of O₂, and leaves it partly filled, with O)"], "other_endings": ["in the same DFT with Mo₃Ge ending in Ge, Mo₂ at 0.9 Å, Mo₂ at 1.7 Å, Mo₂ at 2.6 Å (the cut goes through a plane of Ge₂, and leaves it partly filled, with Ge), which ranks 0.61 J/m² behind: contact potential −1.15 eV and work of separation 1.85 J/m², with a bare work function of 4.60 eV for Mo₃Ge and O–Mo nearest across (its joined cell's furthest atom, of O, moved 2.74 Å; less sure, for a rearranged joined cell)", "in the same DFT with Mo₃Ge ending in Ge₂, Mo₂ at 0.9 Å, Mo₂ at 1.7 Å, Mo₂ at 2.6 Å, which ranks 1.41 J/m² behind: contact potential −1.19 eV and work of separation 1.08 J/m², with a bare work function of 4.64 eV for Mo₃Ge and O–Ge nearest across (its joined cell's furthest atom, of Ge, moved 0.58 Å)"], "bonding": "shortest distance across 2.04 Å (O–Mo, the film's atom first); contacts within 1.17 times their covalent radii and 0.7 Å of both atoms' shortest: O–Mo 11.6 per nm² at 2.04–2.52 Å, Mo–Mo 2.9 per nm² at 2.51–2.58 Å, Ba–Mo 1.5 per nm² at 3.83 Å", "structure": {"cell_A": [[0.0, 6.975, 0.0], [-9.864, 0.0, 0.0], [0.0, 0.0, 40.96]], "symbols": "Ge Ge Mo Mo Mo Mo Mo Mo Ge Ge Mo Mo Mo Mo Mo Mo Ge Ge Mo Mo Mo Mo Mo Mo Ge Ge Mo Mo Mo Mo Mo Mo Ge Ge Mo Mo Mo Mo Mo Mo Ge Ge Mo Mo Mo Mo Mo Mo Ge Ge Mo Mo Mo Mo Mo Mo Ge Ge Mo Mo Mo Mo Mo Mo O Ba Mo O O O Ba Mo O O O Ba Mo O O O Ba Mo O O O Ba Mo O O O Ba Mo O O O Ba Mo O O O Ba Mo O O O Ba Mo O O O Ba Mo O O O Ba Mo O O O Ba Mo O O O Ba Mo O O O Ba Mo O O O Ba Mo O O", "substrate_atoms": 64, "positions_from_the_learned_potential_A": [[-4.93, 6.94, 6.5], [-2.46, 3.52, 6.5], [-2.46, 6.22, 7.26], [-4.93, 4.24, 7.25], [-3.7, 1.75, 8.17], [-1.23, 1.74, 8.17], [-2.46, 4.42, 8.99], [-4.93, 6.04, 8.99], [-4.93, 3.49, 9.86], [-2.46, 0.0, 9.86], [-2.46, 2.61, 10.72], [-4.93, 0.88, 10.72], [-3.7, 5.23, 11.59], [-1.23, 5.23, 11.59], [-2.47, 0.87, 12.46], [-4.93, 2.62, 12.46], [-4.93, 0.0, 13.33], [-2.47, 3.49, 13.33], [-2.46, 6.09, 14.18], [-4.94, 4.35, 14.2], [-3.71, 1.73, 15.05], [-1.23, 1.75, 15.06], [-2.49, 4.35, 15.93], [-4.94, 6.06, 15.96], [-4.93, 3.38, 16.84], [-2.46, 0.01, 16.71], [-2.46, 2.58, 17.65], [-4.9, 0.79, 17.75], [-3.69, 5.25, 18.48], [-1.23, 5.26, 18.36], [-2.37, 0.67, 19.28], [-4.93, 2.48, 19.51], [-9.86, 6.94, 6.5], [-7.4, 3.52, 6.5], [-7.39, 6.22, 7.26], [-9.86, 4.24, 7.25], [-8.63, 1.75, 8.17], [-6.16, 1.74, 8.17], [-7.4, 4.42, 8.99], [-9.86, 6.04, 8.99], [-9.86, 3.49, 9.86], [-7.39, 0.0, 9.86], [-7.39, 2.61, 10.72], [-9.86, 0.88, 10.72], [-8.63, 5.23, 11.59], [-6.16, 5.23, 11.59], [-7.4, 0.87, 12.46], [0.0, 2.62, 12.46], [0.0, 0.0, 13.33], [-7.4, 3.49, 13.33], [-7.39, 6.09, 14.2], [-0.0, 4.38, 14.2], [-8.63, 1.75, 15.06], [-6.17, 1.73, 15.09], [-7.37, 4.36, 15.93], [-9.85, 6.14, 15.96], [-9.81, 3.54, 16.74], [-7.41, 0.0, 16.8], [-7.46, 2.63, 17.77], [-9.83, 0.99, 17.69], [-8.63, 5.39, 18.74], [-6.18, 5.15, 18.4], [-7.12, 0.86, 19.31], [-0.39, 2.95, 19.26], [-5.08, 4.1, 34.46], [-5.84, 6.5, 33.22], [-5.78, 3.11, 33.16], [-4.23, 1.81, 33.12], [-6.73, 1.77, 31.78], [-5.1, 4.07, 31.63], [-4.26, 1.78, 30.28], [-7.52, 0.64, 30.3], [-5.88, 6.45, 30.32], [-5.06, 4.13, 28.87], [-6.7, 1.8, 28.87], [-5.88, 6.45, 27.44], [-5.88, 2.96, 27.44], [-4.24, 1.8, 27.44], [-6.69, 1.8, 26.02], [-5.06, 4.13, 26.02], [-4.25, 1.82, 24.58], [-7.5, 0.62, 24.6], [-5.87, 6.45, 24.6], [-5.09, 4.12, 23.17], [-6.69, 1.76, 23.14], [-5.82, 6.43, 21.76], [-6.04, 2.99, 21.69], [-4.24, 1.88, 21.51], [-5.0, 4.49, 20.12], [-8.37, 6.43, 34.46], [-9.13, 1.85, 33.22], [-9.07, 5.43, 33.16], [-7.52, 4.14, 33.12], [-0.15, 4.09, 31.78], [-8.38, 6.39, 31.63], [-7.54, 4.1, 30.28], [-0.95, 2.97, 30.3], [-9.17, 1.8, 30.32], [-8.35, 6.45, 28.87], [-0.13, 4.13, 28.87], [-9.17, 1.8, 27.44], [-9.17, 5.29, 27.44], [-7.53, 4.13, 27.44], [-0.12, 4.14, 26.01], [-8.34, 6.45, 26.03], [-7.55, 4.13, 24.57], [-0.96, 2.97, 24.59], [-9.17, 1.79, 24.63], [-8.34, 6.37, 23.22], [-0.18, 4.04, 23.12], [-9.13, 1.64, 21.95], [-9.24, 5.2, 21.59], [-7.63, 4.07, 21.69], [-8.31, 6.5, 20.4], [-1.79, 1.78, 34.46], [-2.56, 4.18, 33.22], [-2.49, 0.78, 33.16], [-0.94, 6.46, 33.12], [-3.44, 6.42, 31.78], [-1.81, 1.74, 31.63], [-0.97, 6.43, 30.28], [-4.24, 5.29, 30.3], [-2.59, 4.13, 30.32], [-1.77, 1.8, 28.87], [-3.42, 6.45, 28.87], [-2.59, 4.13, 27.44], [-2.59, 0.64, 27.44], [-0.95, 6.45, 27.44], [-3.41, 6.46, 26.01], [-1.77, 1.82, 26.04], [-0.94, 6.42, 24.59], [-4.24, 5.29, 24.58], [-2.6, 4.14, 24.59], [-1.84, 1.76, 23.28], [-3.48, 6.43, 23.11], [-2.66, 4.13, 21.72], [-2.54, 0.63, 21.77], [-0.97, 6.37, 21.78], [-1.48, 1.98, 20.64]], "relaxed_positions_A": [[-4.93, 6.94, 6.5], [-2.46, 3.52, 6.5], [-2.46, 6.22, 7.26], [-4.93, 4.24, 7.25], [-3.7, 1.75, 8.17], [-1.23, 1.74, 8.17], [-2.46, 4.42, 8.99], [-4.93, 6.04, 8.99], [-4.93, 3.49, 9.86], [-2.46, 0.0, 9.86], [-2.46, 2.61, 10.72], [-4.93, 0.88, 10.72], [-3.7, 5.23, 11.59], [-1.23, 5.23, 11.59], [-2.47, 0.87, 12.46], [-4.93, 2.62, 12.46], [-4.93, 0.0, 13.33], [-2.47, 3.49, 13.33], [-2.46, 6.1, 14.19], [-4.94, 4.35, 14.21], [-3.7, 1.74, 15.05], [-1.22, 1.76, 15.06], [-2.5, 4.34, 15.94], [-4.93, 6.09, 15.96], [-4.96, 3.4, 16.82], [-2.45, 0.01, 16.74], [-2.47, 2.59, 17.68], [-4.9, 0.78, 17.76], [-3.69, 5.22, 18.47], [-1.24, 5.29, 18.41], [-2.38, 0.73, 19.33], [-5.02, 2.56, 19.46], [-9.86, 6.94, 6.5], [-7.4, 3.52, 6.5], [-7.39, 6.22, 7.26], [-9.86, 4.24, 7.25], [-8.63, 1.75, 8.17], [-6.16, 1.74, 8.17], [-7.4, 4.42, 8.99], [-9.86, 6.04, 8.99], [-9.86, 3.49, 9.86], [-7.39, 0.0, 9.86], [-7.39, 2.61, 10.72], [-9.86, 0.88, 10.72], [-8.63, 5.23, 11.59], [-6.16, 5.23, 11.59], [-7.4, 0.87, 12.46], [0.0, 2.62, 12.46], [0.0, 0.0, 13.33], [-7.4, 3.49, 13.33], [-7.4, 6.09, 14.21], [-0.0, 4.37, 14.21], [-8.62, 1.75, 15.07], [-6.17, 1.73, 15.07], [-7.39, 4.33, 15.94], [-9.84, 6.16, 15.97], [-9.83, 3.55, 16.78], [-7.4, -0.01, 16.81], [-7.45, 2.61, 17.8], [-9.85, 1.01, 17.72], [-8.64, 5.35, 18.67], [-6.16, 5.15, 18.45], [-7.12, 0.8, 19.34], [-0.41, 2.93, 19.33], [-5.02, 4.06, 34.55], [-5.78, 6.46, 33.31], [-5.72, 3.07, 33.25], [-4.17, 1.77, 33.21], [-6.67, 1.73, 31.87], [-5.03, 4.03, 31.72], [-4.19, 1.74, 30.37], [-7.46, 0.6, 30.39], [-5.82, 6.41, 30.41], [-5.0, 4.08, 28.96], [-6.64, 1.76, 28.96], [-5.82, 6.41, 27.53], [-5.82, 2.92, 27.53], [-4.18, 1.76, 27.53], [-6.63, 1.77, 26.11], [-4.98, 4.09, 26.12], [-4.18, 1.8, 24.65], [-7.44, 0.58, 24.69], [-5.8, 6.42, 24.71], [-5.03, 4.09, 23.26], [-6.63, 1.7, 23.24], [-5.81, 6.37, 21.85], [-5.96, 2.9, 21.77], [-4.19, 1.81, 21.72], [-4.97, 4.54, 20.15], [-8.31, 6.39, 34.55], [-9.07, 1.81, 33.31], [-9.0, 5.39, 33.25], [-7.46, 4.1, 33.21], [-0.09, 4.05, 31.87], [-8.32, 6.35, 31.72], [-7.48, 4.06, 30.37], [-0.89, 2.93, 30.39], [-9.11, 1.76, 30.41], [-8.29, 6.41, 28.96], [-0.07, 4.08, 28.96], [-9.11, 1.76, 27.53], [-9.11, 5.25, 27.53], [-7.46, 4.08, 27.53], [-0.05, 4.11, 26.09], [-8.27, 6.43, 26.12], [-7.47, 4.1, 24.63], [-0.88, 2.96, 24.67], [-9.09, 1.77, 24.7], [-8.27, 6.33, 23.33], [-0.12, 4.0, 23.16], [-9.07, 1.59, 21.98], [-9.2, 5.11, 21.61], [-7.55, 3.98, 21.73], [-8.27, 6.38, 20.42], [-1.73, 1.74, 34.55], [-2.49, 4.14, 33.31], [-2.43, 0.74, 33.25], [-0.88, 6.42, 33.21], [-3.38, 6.38, 31.87], [-1.75, 1.7, 31.72], [-0.91, 6.39, 30.37], [-4.17, 5.25, 30.39], [-2.53, 4.09, 30.41], [-1.71, 1.76, 28.96], [-3.35, 6.41, 28.96], [-2.53, 4.08, 27.53], [-2.53, 0.6, 27.53], [-0.89, 6.41, 27.53], [-3.33, 6.44, 26.1], [-1.69, 1.8, 26.14], [-0.85, 6.4, 24.66], [-4.16, 5.27, 24.68], [-2.52, 4.12, 24.68], [-1.76, 1.72, 23.41], [-3.41, 6.39, 23.19], [-2.62, 4.1, 21.79], [-2.51, 0.6, 21.9], [-0.95, 6.32, 21.84], [-1.49, 1.92, 20.73]], "largest_force_eV_per_A": 0.05}, "run_times": ["structure search with the learned potential PET-MAD and D3 (139 atoms): 328 s on 16 vCPUs (Intel Xeon).", "r²SCAN+rVV10 relaxation of a slab in our DFT code, 7 runs (64 to 139 atoms): 70 to 543 s each on 16 vCPUs (Intel Xeon).", "r²SCAN+rVV10 single point of a slab in our DFT code, 3 runs (139 atoms): 190 to 317 s each on 60 vCPUs (AMD EPYC).", "r²SCAN+rVV10 single point of a slab in our DFT code, 4 runs (64 to 75 atoms): 74 to 340 s each on 16 vCPUs (Intel Xeon)."]}